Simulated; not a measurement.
{"formula": "SrWO4", "space_group": "I4_1/a", "property": "relaxed structure and ground state", "method": {"name": "r²SCAN+rVV10", "program": "dft", "spin_orbit_shift_from": {"band gap": "r²SCAN+rVV10+SOC", "formation energy": "r²SCAN+rVV10+SOC"}, "in_general": "The crystal is relaxed with density functional theory in a plane-wave PAW code, using r²SCAN+rVV10, with spin. That is r²SCAN, a meta-GGA functional, with the nonlocal rVV10 term for dispersion forces. DFT starts from a learned potential's guess (PET-MAD or PET-OMat) where that lies near the starting structure, and from the starting structure too where the guess goes far. A few collinear magnetic orders are tried wherever a moment survives, and the relaxation keeps the starting symmetry unless such an order lowers it. All this is at 0 K, for perfectly ordered crystals, without zero-point energy, spin–orbit coupling or a Hubbard U."}, "values": {"volume_Å3_per_atom": 14.4, "density_g_per_cm3": 6.45, "formation_energy_eV_per_atom": -2.923, "cohesive_energy_eV_per_atom": 6.55, "band_gap_eV": 4.94, "least_direct_gap_eV": 4.94, "formation_energy_with_spin_orbit_eV_per_atom": -2.914, "band_gap_with_spin_orbit_eV": 4.9, "magnetic_order": "none"}, "structure": {"origin_choice": 2, "cell": {"a": 5.404, "c": 11.838}, "sites": [["Sr", "4a", 0, 0.25, 0.125], ["W", "4b", 0, 0.25, 0.625], ["O", "16f", 0.1438, 0.0151, 0.7083]], "relaxed_in": "r²SCAN+rVV10", "starting_structure": "a calculated one from the Materials Project", "before_relaxation": {"space_group": "I4_1/a", "origin_choice": 2, "cell": {"a": 5.44, "c": 11.94}, "sites": [["Sr", "4a", 0, 0.25, 0.125], ["W", "4b", 0, 0.25, 0.625], ["O", "16f", 0.1422, 0.0144, 0.708]]}}, "notes_on_the_results": {"notes": ["Relaxed SrWO₄: space group I4_1/a, 12 atoms in the primitive cell, 14.40 Å³ per atom, 6.45 g/cm³", "Neighbours: Sr has 8 O (4 at 2.56 and 4 at 2.59 Å) [SrO₈ triangular dodecahedron]. W has 4 O at 1.79 Å [WO₄ tetrahedron]. O has 1 W at 1.79 Å and 2 Sr at 2.56 and 2.59 Å. The shortest Sr–W distance is 3.82 Å.", "Formation energy: −2.923 eV per atom, from fcc Sr (space group Fm-3m, ferromagnetic in r²SCAN+rVV10, unlike the real metal; the moments lower it by about 8 meV per atom), bcc W (space group Im-3m) and O₂ molecules.", "Magnetism: no moments survive from a start with parallel spins.", "Band gap (r²SCAN+rVV10): 4.94 eV, direct, at Γ.", "Band gap in r²SCAN+rVV10, with spin–orbit coupling: 4.90 eV, against 4.94 eV without it. With it the gap is direct, or nearly so.", "In r²SCAN+rVV10 the coupling raises the formation energy by 0.009 eV per atom, to −2.914."]}, "run_times": {"this_calculation": ["r²SCAN+rVV10 single point, 3 runs (12 atoms): from 3 s (32 k-points) to 18 s (75 k-points, spin-polarised) on 4 vCPUs, summing to 29 s.", "r²SCAN+rVV10 relaxation (12 atoms, 75 k-points, 6 steps): 11 s on 16 vCPUs (Intel Xeon).", "r²SCAN+rVV10 single point with band energies, 2 runs (12 atoms, 75 k-points): 4 s (bands at 3 k-points) and 7 s (bands at 49 k-points) on 4 vCPUs (AMD EPYC).", "r²SCAN+rVV10+SOC single point with band energies (12 atoms, 32 k-points, bands at 6 k-points): 7 s on 16 vCPUs (AMD EPYC).", "Together these used 7.5 vCPU-minutes."]}}